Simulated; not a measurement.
{"formula": "Sr2Ga2Sn3", "space_group": "C2/m", "property": "optical response and colour of a metal", "method": {"name": "r²SCAN", "program": "dft", "known_error": "In our tests on 21 metals, its reflectance near 633 nm missed the measured one by 4 percentage points in the median, but by 19 to 28 in copper, TiN and AuAl₂, and in an earlier test by 38 in VN."}, "notes": ["The spectrum is that of independent particles, without local fields or spin–orbit coupling. The free electrons' damping isn't calculated, but taken as 0.1 eV. The transitions between bands are smeared by 0.1 eV, and their lifetimes, which would smooth peaks and dips, are left out.", "A reflectance is a flat surface's at normal incidence, and the colour is that of its mirror reflection in daylight. They and ε are means over polarisations. The film is free-standing and has that mean ε, and the sunlight is AM1.5G. The sphere is far smaller than the wavelength, and a value for a range is a mean over photon energy. The dip is the lowest clear local minimum from 390 to 750 nm, and its place is only rough.", "The lowest plasmon is taken as the first energy at which ε₁ rises through zero with an ε₂ under 2, or under 5 if that zero is sharp. The strongest peak of energy loss can lie far higher. Over 8 eV ε₁ often grazes zero, so the plasmon can be many eV wide, and another zero could have counted. Its energy hasn't been tested against measurement."], "structure": {"cell": {"a": 11.777, "b": 4.547, "c": 7.398, "beta": 105.79}, "sites": [["Sr", "4i", 0.3623, 0, 0.224], ["Ga", "4i", 0.0908, 0, 0.4319], ["Sn", "2a", 0, 0, 0], ["Sn", "4i", 0.3352, 0, 0.7207]], "relaxed_in": "r²SCAN", "starting_structure": "a calculated one from the Alexandria database"}, "values": {"unscreened_plasma_energy_of_free_electrons_eV": 4.05, "least_unscreened_plasma_energy_over_polarisations_eV": 2.19, "polarisation_of_plasmon_and_onset": "in the direction in which the crystal conducts best", "lowest_plasmon_eV": 12.16, "interband_onset_eV": null, "reflectance_percent": {"450 nm": 61, "550 nm": 57, "633 nm": 58, "650 nm": 58}, "permittivity_at_633_nm": {"ε1": -1.0, "ε2": 20}, "dip_in_reflectance": {"wavelength_nm": 580, "reflectance_percent": 57}, "interband_ε2": {"0.5 eV": 57, "0.75 eV": 37, "1 eV": 31, "1.25 eV": 32, "1.5 eV": 29, "2 eV": 20, "3 eV": 18, "5 eV": 4.9}, "plasmonic_quality_−ε1/ε2_at_633_nm": 0.05, "colour_CIELAB": {"L*": 80, "a*": 1, "b*": -3, "C*": 3}, "sunlight_absorbed_by_an_opaque_piece_percent": 39, "daylight_through_a_10_nm_film_percent": 21, "width_of_hyperbolic_range_eV": 0.0, "absorption_of_a_small_sphere_in_water_um2_per_um3": {"400 to 700 nm": 11, "700 to 1350 nm": 3.9}, "mean_interband_ε2_from_800_to_2500_nm": 35}, "ground_state": {"method": "r²SCAN", "program": "dft", "energy_above_hull_meV_per_atom": 56, "magnetic_order": "none"}, "notes_on_the_results": {"notes": ["The free electrons' plasma energy is 4.05 eV (5.4 at 51° from c, 3.9 along b and 2.2 at 35° from a). The plasmon is given for light polarised in the direction in which the crystal conducts best. With the transitions between bands, the lowest plasmon lies at 12.16 eV, where that polarisation's ε₁ rises through zero and ε₂, with the free electrons' part, is 0.31.", "For light polarised in the direction in which the crystal conducts best, the ε₂ of the transitions between bands is already over 1 at 0.3 eV, the lowest energy that is looked at, so no onset is given. A clear window, in which it stays under 1 just above the plasmon, is looked for only where the plasmon lies under 5 eV.", "At 633 nm, by axis, ε is −17 + 20i at 42° from c, 3.9 + 21i along b and 10 + 19i at 26° from a. Depending on the polarisation, the reflectance runs from 48 to 73%, a contrast of 25 points.", "The absorption of a small sphere of it in water has no strong, clear peak between 0.5 and 5 eV, but rises to 111 μm² per μm³ by 5 eV. The sphere's plasmon needs ε₁ near −3.5 and a small ε₂.", "From 0.38 eV to 3.15 eV, ε₁ is negative for one polarisation and positive for another. But to count as hyperbolic it has to be larger in size than ε₂ in both, and no such range is 0.05 eV wide. Within that stretch it comes nearest at 1.54 eV, where ε is −29 + 37i at 43° from c and 14 + 18i at 27° from a."]}, "run_times": {"this_property": ["r²SCAN single point with independent-particle optics (7 atoms, 300 k-points, 108 bands, k·p interpolation between the k-points): 96 s on 4 vCPUs (AMD EPYC)."]}}